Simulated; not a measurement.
{"series": "Crystals in P6/mmm with 6 Co, 2+2+2 Ge and 1 X in the primitive cell: Hall coefficients", "what_changes": "the element X, and at times its site or the structure's type", "about": "These values are gathered from the members' own records, and the series may have further members that aren't given here. A pair of members is compared in the methods that have both. The methods disagree on it if two put it in opposite orders, each by more than any stated margin, and it's otherwise too close to tell if one is within that margin. Signs are counted likewise. A percentage is null where the mean size is within the margin. Agreement between methods doesn't show that they're right.", "quantities": [{"quantity": "the mean weak-field Hall coefficient at 295 K, for equal mean free paths, in 1e-10 m³/C", "methods_and_checks": ["Plane-wave PAW DFT, on perfect crystals at zero pressure, some of which may really be disordered, or stable only at another pressure or temperature. The main method is r²SCAN. Every method takes the main one's 0 K lattice. The transport is semiclassical, and the scattering isn't calculated: all states are assumed to have equal paths. The mean is a third of the Hall tensor's trace, and is negative for electrons. Our Hall coefficients missed their lab check, which was fixed beforehand for equal paths. In 15 nonmagnetic compounds at room temperature, two of them silicides and none an aluminide, the main method's differed from the measured ones by a median 59%, with one sign wrong, and 5 of 14 elements' signs were wrong too. For equal times the compounds' differed by 57%, with no sign wrong. With the phonons' own scattering they differed by 39%, with no sign wrong, in the 14 that gave a value. Most of the measurements are of films or were read off figures, and three doubtful ones were left out. Other studies of three of our worst misses, which we looked for only afterwards, differ from those used by up to tenfold and lie nearer to ours, so these figures may overstate our errors up to twofold."], "members": [{"member": "LiCo6Ge6 (P6/mmm)", "note": "In HSE06 the program warned of a possible lower state, with a gap or unpaired spins, though true metals can get that warning too. None was searched for. The mean Hall coefficient's sign depends on the scattering: r²SCAN's for equal paths is the opposite of that for equal times, and so may be wrong. In r²SCAN its bands' parts of the mean Hall coefficient for equal paths nearly cancel, so unequal scattering could change even its sign. In r²SCAN its ρλ differs 6-fold between directions, so a polycrystal's Hall coefficient can lie far from this mean.", "r²SCAN": 1.37, "PBEsol": 2.29, "LAK": 0.029, "HSE06": -0.72, "r²SCAN with spin–orbit coupling": 1.12}, {"member": "MgCo6Ge6 (P6/mmm)", "note": "In HSE06 the program warned of a possible lower state, with a gap or unpaired spins, though true metals can get that warning too. None was searched for. In r²SCAN its bands' parts of the mean Hall coefficient for equal paths nearly cancel, so unequal scattering could change even its sign. In r²SCAN its ρλ differs 8.1-fold between directions, so a polycrystal's Hall coefficient can lie far from this mean.", "r²SCAN": -0.849, "PBEsol": -1.76, "LAK": -0.179, "HSE06": 1.91, "r²SCAN with spin–orbit coupling": -0.942}, {"member": "ZrCo6Ge6 (P6/mmm)", "note": "In HSE06 the program warned of a possible lower state, with a gap or unpaired spins, though true metals can get that warning too. None was searched for. In r²SCAN its bands' parts of the mean Hall coefficient for equal paths nearly cancel, so unequal scattering could change even its sign. In r²SCAN its ρλ differs 4.2-fold between directions, so a polycrystal's Hall coefficient can lie far from this mean.", "r²SCAN": 2.22, "PBEsol": 2.32, "LAK": 2.13, "HSE06": 1.9, "r²SCAN with spin–orbit coupling": 2.2}, {"member": "HfCo6Ge6 (P6/mmm)", "note": "In HSE06 the program warned of a possible lower state, with a gap or unpaired spins, though true metals can get that warning too. None was searched for. In r²SCAN its bands' parts of the mean Hall coefficient for equal paths nearly cancel, so unequal scattering could change even its sign. In r²SCAN its ρλ differs 4.1-fold between directions, so a polycrystal's Hall coefficient can lie far from this mean.", "r²SCAN": 1.91, "PBEsol": 1.98, "LAK": 1.75, "HSE06": 1.8, "r²SCAN with spin–orbit coupling": 1.95}], "agreement": {"margin": 0.05, "all methods": {"on_each_member's_sign": {"agree": 2, "disagree": 2}, "on_each_pair's_order": {"agree": 1, "disagree": 3, "too_close_to_tell": 2}}, "PBEsol against r²SCAN": {"on_each_member's_sign": {"agree": 4, "disagree": 0}, "on_each_pair's_order": {"agree": 4, "disagree": 1, "too_close_to_tell": 1}, "mean_difference": 0.0447, "mean_absolute_difference_as_percent_of_the_mean_size": 31.5, "mean_absolute_difference_in_changes_between_members_as_percent_of_their_mean_size": 56.7}, "LAK against r²SCAN": {"on_each_member's_sign": {"agree": 3, "disagree": 0, "too_close_to_tell": 1}, "on_each_pair's_order": {"agree": 6, "disagree": 0}, "mean_difference": -0.23, "mean_absolute_difference_as_percent_of_the_mean_size": 35.6, "mean_absolute_difference_in_changes_between_members_as_percent_of_their_mean_size": 62.6}, "HSE06 against r²SCAN": {"on_each_member's_sign": {"agree": 2, "disagree": 2}, "on_each_pair's_order": {"agree": 3, "disagree": 2, "too_close_to_tell": 1}, "mean_difference": 0.0597, "mean_absolute_difference_as_percent_of_the_mean_size": 83.1, "mean_absolute_difference_in_changes_between_members_as_percent_of_their_mean_size": 151.4}, "r²SCAN with spin–orbit coupling against r²SCAN": {"on_each_member's_sign": {"agree": 4, "disagree": 0}, "on_each_pair's_order": {"agree": 6, "disagree": 0}, "mean_difference": -0.0807, "mean_absolute_difference_as_percent_of_the_mean_size": 6.3, "mean_absolute_difference_in_changes_between_members_as_percent_of_their_mean_size": 9.7}}}, {"quantity": "the mean weak-field Hall coefficient at 295 K, for equal relaxation times, in 1e-10 m³/C", "methods_and_checks": ["Plane-wave PAW DFT, on perfect crystals at zero pressure, some of which may really be disordered, or stable only at another pressure or temperature. The main method is r²SCAN. Every method takes the main one's 0 K lattice. The transport is semiclassical, and the scattering isn't calculated: all states are assumed to have equal times. The mean is a third of the Hall tensor's trace, and is negative for electrons. Our Hall coefficients missed their lab check, which was fixed beforehand for equal paths. In 15 nonmagnetic compounds at room temperature, two of them silicides and none an aluminide, the main method's differed from the measured ones by a median 59%, with one sign wrong, and 5 of 14 elements' signs were wrong too. For equal times the compounds' differed by 57%, with no sign wrong. With the phonons' own scattering they differed by 39%, with no sign wrong, in the 14 that gave a value. Most of the measurements are of films or were read off figures, and three doubtful ones were left out. Other studies of three of our worst misses, which we looked for only afterwards, differ from those used by up to tenfold and lie nearer to ours, so these figures may overstate our errors up to twofold."], "members": [{"member": "LiCo6Ge6 (P6/mmm)", "note": "In HSE06 the program warned of a possible lower state, with a gap or unpaired spins, though true metals can get that warning too. None was searched for. The mean Hall coefficient's sign depends on the scattering: r²SCAN's for equal paths is the opposite of that for equal times, and so may be wrong. In r²SCAN its bands' parts of the mean Hall coefficient for equal paths nearly cancel, so unequal scattering could change even its sign. In r²SCAN its ρλ differs 6-fold between directions, so a polycrystal's Hall coefficient can lie far from this mean.", "r²SCAN": -4.18, "PBEsol": -3.47, "LAK": -4.17, "HSE06": -4.12, "r²SCAN with spin–orbit coupling": -4.3}, {"member": "MgCo6Ge6 (P6/mmm)", "note": "In HSE06 the program warned of a possible lower state, with a gap or unpaired spins, though true metals can get that warning too. None was searched for. In r²SCAN its bands' parts of the mean Hall coefficient for equal paths nearly cancel, so unequal scattering could change even its sign. In r²SCAN its ρλ differs 8.1-fold between directions, so a polycrystal's Hall coefficient can lie far from this mean.", "r²SCAN": -2.61, "PBEsol": -3.47, "LAK": -1.92, "HSE06": -0.946, "r²SCAN with spin–orbit coupling": -2.78}, {"member": "ZrCo6Ge6 (P6/mmm)", "note": "In HSE06 the program warned of a possible lower state, with a gap or unpaired spins, though true metals can get that warning too. None was searched for. In r²SCAN its bands' parts of the mean Hall coefficient for equal paths nearly cancel, so unequal scattering could change even its sign. In r²SCAN its ρλ differs 4.2-fold between directions, so a polycrystal's Hall coefficient can lie far from this mean.", "r²SCAN": 3.06, "PBEsol": 3.41, "LAK": 2.5, "HSE06": 3.04, "r²SCAN with spin–orbit coupling": 3.08}, {"member": "HfCo6Ge6 (P6/mmm)", "note": "In HSE06 the program warned of a possible lower state, with a gap or unpaired spins, though true metals can get that warning too. None was searched for. In r²SCAN its bands' parts of the mean Hall coefficient for equal paths nearly cancel, so unequal scattering could change even its sign. In r²SCAN its ρλ differs 4.1-fold between directions, so a polycrystal's Hall coefficient can lie far from this mean.", "r²SCAN": 3.27, "PBEsol": 3.38, "LAK": 3.24, "HSE06": 3.34, "r²SCAN with spin–orbit coupling": 3.39}], "agreement": {"margin": 0.05, "all methods": {"on_each_member's_sign": {"agree": 4, "disagree": 0}, "on_each_pair's_order": {"agree": 4, "disagree": 0, "too_close_to_tell": 2}}, "PBEsol against r²SCAN": {"on_each_member's_sign": {"agree": 4, "disagree": 0}, "on_each_pair's_order": {"agree": 4, "disagree": 0, "too_close_to_tell": 2}, "mean_difference": 0.0775, "mean_absolute_difference_as_percent_of_the_mean_size": 15.5, "mean_absolute_difference_in_changes_between_members_as_percent_of_their_mean_size": 17.7}, "LAK against r²SCAN": {"on_each_member's_sign": {"agree": 4, "disagree": 0}, "on_each_pair's_order": {"agree": 6, "disagree": 0}, "mean_difference": 0.0275, "mean_absolute_difference_as_percent_of_the_mean_size": 9.8, "mean_absolute_difference_in_changes_between_members_as_percent_of_their_mean_size": 13.5}, "HSE06 against r²SCAN": {"on_each_member's_sign": {"agree": 4, "disagree": 0}, "on_each_pair's_order": {"agree": 6, "disagree": 0}, "mean_difference": 0.443, "mean_absolute_difference_as_percent_of_the_mean_size": 13.8, "mean_absolute_difference_in_changes_between_members_as_percent_of_their_mean_size": 18.1}, "r²SCAN with spin–orbit coupling against r²SCAN": {"on_each_member's_sign": {"agree": 4, "disagree": 0}, "on_each_pair's_order": {"agree": 6, "disagree": 0}, "mean_difference": -0.0375, "mean_absolute_difference_as_percent_of_the_mean_size": 3.3, "mean_absolute_difference_in_changes_between_members_as_percent_of_their_mean_size": 3.6}}}, {"quantity": "the transverse magnetoresistance at 295 K, in 10 T and for a path of 10 nm, in %", "methods_and_checks": ["Plane-wave PAW DFT, on perfect crystals at zero pressure, some of which may really be disordered, or stable only at another pressure or temperature. The main method is r²SCAN. Every method takes the main one's 0 K lattice. The transport is semiclassical, and the scattering isn't calculated: all states are assumed to have equal paths. It's a mean over three axes at right angles, and has no lab check."], "members": [{"member": "LiCo6Ge6 (P6/mmm)", "note": "In HSE06 the program warned of a possible lower state, with a gap or unpaired spins, though true metals can get that warning too. None was searched for.", "r²SCAN": 2.4, "PBEsol": 2.4, "LAK": 2.6, "HSE06": 2.8, "r²SCAN with spin–orbit coupling": 2.3}, {"member": "MgCo6Ge6 (P6/mmm)", "note": "In HSE06 the program warned of a possible lower state, with a gap or unpaired spins, though true metals can get that warning too. None was searched for.", "r²SCAN": 2.1, "PBEsol": 2.5, "LAK": 1.9, "HSE06": 1.7, "r²SCAN with spin–orbit coupling": 2.0}, {"member": "ZrCo6Ge6 (P6/mmm)", "note": "In HSE06 the program warned of a possible lower state, with a gap or unpaired spins, though true metals can get that warning too. None was searched for.", "r²SCAN": 1.8, "PBEsol": 1.8, "LAK": 1.7, "HSE06": 1.7, "r²SCAN with spin–orbit coupling": 1.7}, {"member": "HfCo6Ge6 (P6/mmm)", "note": "In HSE06 the program warned of a possible lower state, with a gap or unpaired spins, though true metals can get that warning too. None was searched for.", "r²SCAN": 1.8, "PBEsol": 1.8, "LAK": 1.7, "HSE06": 1.8, "r²SCAN with spin–orbit coupling": 1.7}], "agreement": {"margin": 0.01, "all methods": {"on_each_member's_sign": {"agree": 4, "disagree": 0}, "on_each_pair's_order": {"agree": 2, "disagree": 2, "too_close_to_tell": 2}}, "PBEsol against r²SCAN": {"on_each_member's_sign": {"agree": 4, "disagree": 0}, "on_each_pair's_order": {"agree": 4, "disagree": 1, "too_close_to_tell": 1}, "mean_difference": 0.1, "mean_absolute_difference_as_percent_of_the_mean_size": 4.9, "mean_absolute_difference_in_changes_between_members_as_percent_of_their_mean_size": 57.1}, "LAK against r²SCAN": {"on_each_member's_sign": {"agree": 4, "disagree": 0}, "on_each_pair's_order": {"agree": 5, "disagree": 0, "too_close_to_tell": 1}, "mean_difference": -0.05, "mean_absolute_difference_as_percent_of_the_mean_size": 7.4, "mean_absolute_difference_in_changes_between_members_as_percent_of_their_mean_size": 57.1}, "HSE06 against r²SCAN": {"on_each_member's_sign": {"agree": 4, "disagree": 0}, "on_each_pair's_order": {"agree": 3, "disagree": 1, "too_close_to_tell": 2}, "mean_difference": -0.025, "mean_absolute_difference_as_percent_of_the_mean_size": 11.1, "mean_absolute_difference_in_changes_between_members_as_percent_of_their_mean_size": 119.0}, "r²SCAN with spin–orbit coupling against r²SCAN": {"on_each_member's_sign": {"agree": 4, "disagree": 0}, "on_each_pair's_order": {"agree": 5, "disagree": 0, "too_close_to_tell": 1}, "mean_difference": -0.1, "mean_absolute_difference_as_percent_of_the_mean_size": 4.9, "mean_absolute_difference_in_changes_between_members_as_percent_of_their_mean_size": 0.0}}}]}